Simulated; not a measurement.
{"formula": "GeI2", "space_group": "P-3m1", "property": "the band gap as a Kohn–Sham gap plus an explicit derivative discontinuity", "method": {"name": "the GLLB-SC potential, starting from the crystal as relaxed in r²SCAN+rVV10", "program": "GPAW 26.7.0", "run_in": "GLLB-SC", "in_general": "Kuisma and colleagues' potential (2010) models exact exchange, and jumps when an electron is added. It runs self-consistently on the ground state's structure, in any antiferromagnetic order, without spin–orbit coupling. Against measured gaps (Tran and Blaha's list, 2017), at measured cells, ours err by 0.35 eV without bias for 29 common s–p semiconductors. They average 0.8 eV too high for 19 wide-gap insulators, and 0.9 too low for four copper(I) compounds. GPAW gives the levels and the discontinuity, and our own scripts find the band edges. Any check in JDFTx uses pseudopotentials from an atomic solver of our own, since it can't read GPAW's files."}, "values": {"band_gap_in_GLLB-SC_in_eV": 3.06, "excess_of_the_least_direct_gap_over_the_band_gap_in_GLLB-SC_in_eV": 0.03}, "structure": {"cell": {"a": 4.223, "c": 6.895}, "sites": [["Ge", "1a", 0, 0, 0], ["I", "2d", "1/3", "2/3", 0.2534]], "relaxed_in": "r²SCAN+rVV10", "starting_structure": "a calculated one from the Materials Cloud three-dimensional crystals database, as copied in the data set Massive Atomic Diversity"}, "notes_on_the_results": {"notes": ["Band gap in GLLB-SC, by GPAW, on the structure that r²SCAN+rVV10 gave: 3.06 eV, indirect, from a point near k = (0.1, 0.01, 0.4) to A. At their nearest, the two edges' k-points lie 0.21 Å⁻¹ apart. The least direct gap is 3.09 eV, at A. Here k is in the reciprocal axes of the conventional cell.", "The Kohn–Sham levels lie 2.17 eV apart, and the derivative discontinuity raises the empty ones by 0.89 eV.", "Band gap in r²SCAN+rVV10 itself, by our DFT code in the ground state: 2.19 eV, indirect, from a point near k = (0.1, 0, 0.42) to A."]}, "run_times": {"this_calculation": ["GPAW, GLLB-SC ground state and band-edge search (3 atoms, 144 k-points): 27 s on 16 vCPUs (Intel Xeon)."]}}